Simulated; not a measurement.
{"series": "A molecule breaks one of a surface atom's bonds (the etchant: Cl₂; the proton's relay: none; the surface: Ge(100)-(2×1), with one Cl on each dimer atom; the site: 1; the atom's end groups: Cl; the atom's bonds to the solid: 3; the kind of bond: one to the solid)", "what_changes": "the bond", "about": "These values are gathered from the members' own records, and the series may have further members that aren't given here. A pair of members is compared in the methods that have both. The methods disagree on it if two put it in opposite orders, each by more than any stated margin, and it's otherwise too close to tell if one is within that margin. Signs are counted likewise. A percentage is null where the mean size is within the margin. Agreement between methods doesn't show that they're right.", "quantities": [{"quantity": "the barrier from the lowest earlier minimum on the surface to the saddle, in eV"}, {"quantity": "the largest rise on the whole way from the reactants to the products, any desorption included, in eV"}, {"quantity": "the saddle's energy from the gas, in eV"}, {"quantity": "the adsorption energy, in eV", "methods_and_checks": ["Plane-wave PAW DFT on slabs in the DFT code, with no zero-point terms. A learned potential proposed the structures, r²SCAN+rVV10 converged them, and any other method is a single point on those. Where 17 saddles from the same search were set against experiments, mostly for small molecules on silicon and metals, r²SCAN+rVV10's energy from the gas was off by 0.38 eV on average (70% of their mean size), and too low in 16. Against seven measured activation energies of eliminations from silanes, halodisilanes and germanes in the gas, r²SCAN+rVV10 with zero-point terms was off by 0.18 eV on average (8%), and missed our mark on the changes between like reactions (0.28 eV off, or about 100% of their mean size). On those molecules ωB97M-V (7%) and CCSD(T) (5%) met our marks. The highest step of one atom's removal didn't predict the measured activation energies of eight whole etches of Si and SiO₂, and missed our mark. Three of those, all by halogens or their atoms, had a stage for which no path to a stable product was found, and the other five were off by 0.8 eV on average (about 80%). RPBE has no dispersion term, so can put a state that dispersion binds, as it does a large adsorbed molecule, far too high. The methods' agreement is therefore also counted without it. A value “on a cluster” is a hybrid's on the slab, corrected to the named method on a cluster that is cut from it, and so isn't independent of that hybrid's."]}, {"quantity": "the reaction energy, in eV", "methods_and_checks": ["Plane-wave PAW DFT on slabs in the DFT code, with no zero-point terms. A learned potential proposed the structures, r²SCAN+rVV10 converged them, and any other method is a single point on those. Where 17 saddles from the same search were set against experiments, mostly for small molecules on silicon and metals, r²SCAN+rVV10's energy from the gas was off by 0.38 eV on average (70% of their mean size), and too low in 16. Against seven measured activation energies of eliminations from silanes, halodisilanes and germanes in the gas, r²SCAN+rVV10 with zero-point terms was off by 0.18 eV on average (8%), and missed our mark on the changes between like reactions (0.28 eV off, or about 100% of their mean size). On those molecules ωB97M-V (7%) and CCSD(T) (5%) met our marks. The highest step of one atom's removal didn't predict the measured activation energies of eight whole etches of Si and SiO₂, and missed our mark. Three of those, all by halogens or their atoms, had a stage for which no path to a stable product was found, and the other five were off by 0.8 eV on average (about 80%). RPBE has no dispersion term, so can put a state that dispersion binds, as it does a large adsorbed molecule, far too high. The methods' agreement is therefore also counted without it. A value “on a cluster” is a hybrid's on the slab, corrected to the named method on a cluster that is cut from it, and so isn't independent of that hybrid's."]}]}